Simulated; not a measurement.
{"formula": "SrSc2(SeO3)4", "space_group": "P-1", "property": "point defect", "of": {"defect": "Sm on Sr's site"}, "method": {"name": "r²SCAN supercell at one k-point, searched from several starting structures in PBEsol, corrected for its size, and set against HSE06's band edges, with the 4f electrons of Sm held in the core, as many as Sm³⁺ has", "program": "VASP 6.6.1, with our DFT code for the band edges and the permittivity, and pydefect 0.10.1 for the correction", "known_error": "This sort of defect wasn't checked systematically, but donors' levels deeper than 0.1 eV were 0.4 eV from measured ones on average, and anion vacancies' 0.6 eV; any level at which the 4f shell of Sm gains or loses an electron is missing, and so is any charge that needs one; formation energies were 0.5 eV off for Schottky and Frenkel pairs, nearly all in halides, and a like calculation of neutral oxygen vacancies was 0.8 eV off."}, "notes": ["Charges from +1 to −3 were calculated, in a supercell of 76 atoms whose images lie 10.6 Å apart. There, at one mean-value k-point, away from Γ, VASP relaxed 20 defect structures with PBEsol, and then, with r²SCAN, the best at each charge that the defect held. A relaxation stops, often at its first step in the second functional, once it is predicted to gain under 4 meV more in the first or 8 meV in the second, and that gain is counted. One that runs out of steps may have up to 50 meV left. The size correction (after Kumagai and Oba) uses a static permittivity of 9 to 46 by axis.", "The remaining notes are on the crystal's structure and ground state.", "The gap in r²SCAN is typically 20 to 30% too narrow, by our tests."], "caution": "Some of these results are doubtful; see the notes after them.", "values": {"host_band_gap_eV": 5.63, "stable_charges": [1, -1, -3], "transition_levels": [{"charges": "+1/-1", "above_valence_band_eV": 3.28, "below_conduction_band_eV": 2.35}, {"charges": "-1/-3", "above_valence_band_eV": 3.9, "below_conduction_band_eV": 1.73}], "formation_energy_with_fermi_level_at_valence_band_top_eV": {"+1": -1.39, "0": 2.28, "-1": 5.17, "-2": 9.17, "-3": 12.96}, "formation_energy_with_fermi_level_in_mid_gap_eV": 1.42, "growth_for_these_energies": {"favours_the_defect": "most", "chemical_potentials_from_elements_at_0_K_eV": {"Sm": -8.42, "Sr": -6.66}, "in_equilibrium_with": ["elemental Se", "solid Sc₂(SeO₃)₃ from the Materials Project", "solid Sr₃Sc₂(SeO₃)₆ (structure by analogy)", "solid Sc₂O₂(SeO₃) from OQMD", "solid Sm₂(SeO₃)₃ from the Materials Project"]}, "capture_of_a_carrier": {"charge_before": -1, "captures": "hole", "zero_phonon_line_eV": 2.89, "relaxation_energy_eV": 1.25, "mean_phonon_energy_meV": 57, "huang_rhys_factor": 22.1, "classical_barrier_to_nonradiative_capture_eV": 0.54, "emission_peak_if_radiative_eV": 1.64, "emission_width_at_300_K_eV": 0.7}}, "structure": {"cell": {"a": 5.323, "b": 7.026, "c": 7.769, "alpha": 85.86, "beta": 89.14, "gamma": 84.6}, "sites": [["Sr", "1a", 0, 0, 0], ["Sc", "1b", 0, 0, 0.5], ["Sc", "1e", 0.5, 0.5, 0], ["Se", "2i", 0.0111, 0.5472, 0.7337], ["Se", "2i", 0.478, 0.1924, 0.6921], ["O", "2i", 0.023, 0.7098, 0.5642], ["O", "2i", 0.1489, 0.6528, 0.8983], ["O", "2i", 0.2365, 0.9385, 0.2835], ["O", "2i", 0.2837, 0.0168, 0.6795], ["O", "2i", 0.3016, 0.4285, 0.2198], ["O", "2i", 0.4161, 0.2388, 0.9029]], "relaxed_in": "r²SCAN", "starting_structure": "a guess, made by putting other elements into another crystal's structure, and relaxing or resizing it with learned potentials"}, "ground_state": {"method": "r²SCAN", "program": "our DFT code", "energy_above_hull_meV_per_atom": 2, "magnetic_order": "none"}, "notes_on_the_results": {"notes": ["Aligned by the mean electrostatic potential, HSE06's valence-band top lies 0.58 eV below r²SCAN's, and its conduction-band bottom 0.51 eV above r²SCAN's, whose gap is 4.54 eV with the supercell's settings. Unless it is said below, a deep level stays put while those edges move, so its depth changes by that edge's shift.", "The level (+1/−1) takes more than one electron at once (negative U), and there the charge 0 lies 0.39 eV higher. The level (−1/−3) takes more than one electron at once (negative U), and there the charge −2 lies 0.11 eV higher.", "At a charge of +1, it has 7 O at 2.40 to 2.68 Å, where Sr had 8 O at 2.54 to 2.96 Å (of which 2 O are now 3.73 to 3.82 Å away), and lies 0.7 Å off the site. At a charge of −1, it has 6 O at 2.13 to 2.56 Å, where Sr had 8 O at 2.54 to 2.96 Å (of which 2 O are now 3.81 to 3.98 Å away), and lies 0.8 Å off the site, and one Se atom has moved 0.8 Å away from the defect's site. At a charge of −3, it has 6 O at 2.09 to 2.68 Å, where Sr had 8 O at 2.54 to 2.96 Å (of which 2 O are now 3.72 to 4.17 Å away), and lies 0.7 Å off the site, and 2 O atoms have moved 0.8 to 0.9 Å off their sites.", "The competing phases have Sm only as trivalent, so a real phase with another valence could raise the defect's least cost. These energies put the crystal 2 meV per atom above its competing phases of other formulas, which is within the functional's error, so it is taken as level with them, which narrows the chemical potentials' range or fixes them.", "At a charge of −1 the defect can capture a hole from the valence-band top, which frees 2.89 eV. The atoms then move, by 4.9 amu^½ Å in mass-weighted distance, and give 1.25 eV to phonons, so the emission peaks at 1.64 eV. Of that relaxation, 0.35 eV is the correction for the cell's size, mostly for the ions' polarisation beyond it. The motion and its forces are only those within the cell. By the forces that set off that motion, the phonons' mean energy is 57 meV, and so the Huang–Rhys factor is 22. That makes the band 0.63 eV wide at half its height in the cold, and 0.70 eV at 300 K. The two states' parabolas cross 0.54 eV up, which is the classical barrier to capture without light. Any error in HSE06's gap passes into these energies. This capture is at the level (0/−1), 2.89 eV above the valence-band top and 2.74 eV below the conduction-band bottom. That isn't among the levels above, since the state at a charge of 0 misses being stable by 0.39 eV where it comes nearest. In that state, with one unpaired electron and 58% of the atoms' spin on one Se, it has 6 O at 2.19 to 2.52 Å, where Sr had 8 O at 2.54 to 2.96 Å (of which 2 O are now 3.76 to 3.91 Å away), and lies 0.8 Å off the site. Stiff modes rule the phonons' mean energy, so the Huang–Rhys factor is a lower bound. This isn't the light of a transition within Sm's own d or f shells, which wasn't calculated. The hole is taken from its band's edge, though by this method it first traps itself in this crystal, by 0.83 eV, which would lower the zero-phonon line by as much. In our tests in GaN, this method's emission peaks were 0.15 to 0.9 eV too low.", "At a charge of −3 at least one starting structure didn't settle, or rearranged the whole cell, and is left out. The 4f electrons of Sm are held in the core, so any band edge, level or trapping that they would bring is left out.", "O₂ is taken as no richer than at 1000 K and 1 bar, and all else is at 0 K. With the Fermi level less than 1.39 eV above the valence-band top, or less than 1.31 eV below the conduction-band bottom, its energy is below zero, so it would form until it had pushed the Fermi level back.", "By this method, the last electron at a charge of −3 is bound hardly more deeply, if at all, than one that traps itself in the perfect crystal, which gains 1.65 eV with its self-interaction avoided. So it may belong or pass to the host, and that charge may not be stable. This Sm has its usual valence at a charge of +1, so at −1 and −3 the last electrons may be trapped on the host's atoms beside it. Only the nearest neighbours are listed, so longer bonds may be left out. HSE06 often makes so wide a gap too narrow, by a few tenths of an eV or, in the widest, by over 2 eV, so levels may lie further from one edge or both than is given, and one just inside the true gap may be missed. The edges' error also passes into the formation energies of charged states, and of those with a shallow or localised carrier."]}, "run_times": {"this_property": ["Our DFT code, r²SCAN single point (19 atoms, 36 k-points): 10 s on 4 vCPUs (Intel Xeon).", "Our DFT code, HSE06 single point with band energies (19 atoms, 24 k-points, bands at 4 k-points): 1.9 min on 16 vCPUs (AMD EPYC).", "Our DFT code, r²SCAN single point with band energies (19 atoms, 64 k-points, bands at 4 k-points): 9 s on 16 vCPUs (AMD EPYC).", "Our DFT code, r²SCAN DFPT Γ-point phonons, permittivity and Born charges with their ground state (19 atoms, 36 k-points, further k-points of its own for the field's response): 46 s on 16 vCPUs (AMD EPYC).", "pydefect, finite-size charge corrections, 21 runs: 2 to 5 s each on 4 vCPUs (AMD EPYC), summing to 81 s.", "Its runs, timed or not, include those on the perfect crystal, and any on an element, but not those behind its hull of competing phases."]}}